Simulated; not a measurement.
{"formula": "C12H8Cl2MnN4", "space_group": "P2_1/c", "property": "dielectric response", "method": {"name": "r²SCAN+rVV10 finite displacements for the vibrations and the Born charges, by forces and Berry phases, and HSE06 perturbation theory for the electronic permittivity, at 0 K, in its magnetic order", "program": "dft", "known_error": "In our tests of this method on magnetic insulators in which HSE06 gave a value, most of them with a U, the electronic permittivity was typically 5% from the measured one (12 crystals, whose mean errors reached 10%), and the static one typically 7% (15, many measured at room temperature, whose mean errors reached 21%), but no tested crystal was molecular or hydrogen-bonded or was made of layers or chains."}, "notes": ["Perturbation theory here doesn't take r²SCAN with spin, so the electronic permittivity is HSE06's, on the same structure.", "Harmonic stretches of bonds to H lie several per cent above the real ones.", "Any group that turns in the real crystal, and would add to the static permittivity, is held here in one orientation.", "The indices and the reflectance, at normal incidence, hold well below the gap and above the vibrations, and the polarisability is by Clausius and Mossotti's relation. A single permittivity is a mean over directions, and the single index and the reflectance follow from the mean electronic permittivity. The principal indices are listed lowest first, and the birefringence is their spread.", "Tensors have x along a and y in the plane of a and b, and a Born tensor is that of the atom at its site's listed position, with a row for each direction of the field. An element's sites are numbered in the structure's order.", "The listed frequencies are harmonic, at Γ and transverse, with each degenerate set given once. Stability away from Γ wasn't calculated.", "The remaining notes are on the crystal's structure and ground state.", "Without a U, the gap in r²SCAN+rVV10 of a compound with moments on an open d shell can be several times too narrow.", "r²SCAN+rVV10 can choose the wrong magnetic order, or give one to a crystal that really has none."], "caution": "Some of these results are doubtful; see the notes after them.", "structure": {"cell": {"a": 3.616, "b": 15.152, "c": 11.341, "beta": 90.49}, "sites": [["Mn", "2a", 0, 0, 0], ["C", "4e", 0.0384, 0.2188, 0.3383], ["C", "4e", 0.0912, 0.7423, 0.2722], ["C", "4e", 0.11, 0.6777, 0.3584], ["C", "4e", 0.115, 0.07, 0.2662], ["C", "4e", 0.139, 0.131, 0.3586], ["C", "4e", 0.2701, 0.1064, 0.4727], ["N", "4e", -0.0047, 0.0937, 0.1591], ["N", "4e", 0.3786, 0.0906, 0.5666], ["H", "4e", 0.0667, 0.2322, 0.9071], ["H", "4e", 0.1769, 0.6907, 0.7913], ["H", "4e", 0.2185, 0.6923, 0.4455], ["H", "4e", 0.1971, 0.0018, 0.2788], ["Cl", "4e", 0.495, 0.0886, 0.902]], "relaxed_in": "r²SCAN+rVV10", "starting_structure": "a measured one from the Crystallography Open Database"}, "values": {"static_permittivity": 4.32, "electronic_permittivity": 2.89, "ionic_permittivity": 1.43, "refractive_index": 1.7, "principal_refractive_indices": [1.553, 1.692, 1.845], "birefringence": 0.292, "reflectance_below_the_gap": 0.067, "electronic_polarisability_Å3_per_formula_unit": 28.7, "static_permittivity_tensor": [[4.46, 0, 0.08], [0, 4.36, 0], [0.08, 0, 4.15]], "electronic_permittivity_tensor": [[2.52, 0, 0.31], [0, 2.86, 0], [0.31, 0, 3.29]], "born_charges_e": [{"site": "Mn", "mean": 2.34, "tensor": [[2.68, 0.2, 0.02], [-0.02, 2.09, 0.13], [-0.05, 0.37, 2.26]]}, {"site": "C1", "mean": 0.17, "tensor": [[0.01, -0.11, 0.08], [0.01, 0.25, 0.18], [0.17, -0.12, 0.23]]}, {"site": "C2", "mean": -0.25, "tensor": [[-0.12, 0.1, -0.16], [0.05, 0.01, 0.18], [-0.09, 0.27, -0.64]]}, {"site": "C3", "mean": 0.24, "tensor": [[0.07, -0.02, 0.12], [0.17, 0.33, 0.13], [0.05, -0.33, 0.32]]}, {"site": "C4", "mean": 0.23, "tensor": [[0.13, -0.03, 0.04], [0.04, 0.26, 0.17], [0.1, -0.07, 0.3]]}, {"site": "C5", "mean": -0.1, "tensor": [[0.04, 0.12, -0.04], [0.02, -0.18, -0.17], [-0.12, 0.13, -0.16]]}, {"site": "C6", "mean": 0.36, "tensor": [[0.3, -0.04, 0.16], [-0.01, 0.11, -0.09], [0.18, -0.25, 0.68]]}, {"site": "N1", "mean": -0.71, "tensor": [[-0.5, 0.02, -0.1], [0.11, -0.8, -0.12], [-0.06, -0.21, -0.84]]}, {"site": "N2", "mean": -0.61, "tensor": [[-0.52, 0, -0.09], [0, -0.56, 0.02], [-0.09, 0.09, -0.74]]}, {"site": "H1", "mean": 0.18, "tensor": [[0.2, -0.04, -0.01], [0, 0.24, 0.02], [-0.04, -0.02, 0.09]]}, {"site": "H2", "mean": 0.19, "tensor": [[0.19, -0.01, -0.02], [0, 0.15, 0.04], [-0.03, -0.01, 0.22]]}, {"site": "H3", "mean": 0.14, "tensor": [[0.14, -0.07, 0.02], [-0.08, 0.15, -0.09], [-0.02, -0.06, 0.13]]}, {"site": "H4", "mean": 0.2, "tensor": [[0.18, -0.02, -0.02], [-0.02, 0.18, -0.01], [-0.02, 0.06, 0.25]]}, {"site": "Cl", "mean": -1.2, "tensor": [[-1.46, -0.08, 0.01], [0.04, -1.19, 0.2], [-0.01, 0.1, -0.96]]}], "infrared_active_frequencies_cm-1": [20, 29, 44, 46, 53, 60, 70, 77, 92, 112, 123, 127, 132, 155, 158, 168, 182, 183, 188, 194, 196, 201, 203, 248, 255, 365, 369, 412, 415, 479, 482, 573, 574, 578, 579, 654, 655, 705, 723, 802, 805, 825, 837, 954, 958, 973, 996, 1016, 1031, 1047, 1055, 1069, 1072, 1136, 1143, 1212, 1217, 1227, 1231, 1307, 1307, 1353, 1358, 1436, 1440, 1497, 1499, 1595, 1596, 1621, 1624, 2289, 2290, 3180, 3181, 3184, 3185, 3196, 3196, 3218, 3218], "permittivity_that_each_adds": [0.05, 0.02, 0.02, 0.12, 0.06, 0.01, 0.1, 0.01, 0.0, 0.0, 0.07, 0.0, 0.02, 0.04, 0.12, 0.03, 0.11, 0.01, 0.35, 0.05, 0.0, 0.0, 0.05, 0.1, 0.03, 0.0, 0.0, 0.0, 0.01, 0.0, 0.0, 0.0, 0.0, 0.0, 0.0, 0.0, 0.0, 0.02, 0.0, 0.0, 0.0, 0.01, 0.0, 0.0, 0.0, 0.0, 0.0, 0.0, 0.0, 0.0, 0.0, 0.0, 0.0, 0.0, 0.0, 0.0, 0.0, 0.0, 0.0, 0.0, 0.0, 0.0, 0.0, 0.0, 0.0, 0.0, 0.0, 0.0, 0.0, 0.0, 0.0, 0.0, 0.0, 0.0, 0.0, 0.0, 0.0, 0.0, 0.0, 0.0, 0.0], "other_optical_frequencies_cm-1": [40, 41, 52, 55, 66, 93, 112, 113, 117, 123, 135, 136, 140, 142, 146, 148, 161, 185, 204, 205, 224, 226, 367, 369, 413, 415, 478, 481, 577, 577, 578, 580, 653, 654, 705, 723, 802, 804, 825, 837, 953, 959, 972, 997, 1016, 1032, 1048, 1053, 1070, 1070, 1135, 1145, 1212, 1220, 1228, 1237, 1308, 1308, 1351, 1356, 1436, 1442, 1497, 1499, 1595, 1595, 1621, 1623, 2290, 2291, 3180, 3181, 3185, 3185, 3196, 3196, 3218, 3218], "highest_polar_longitudinal_frequency_cm-1": 3218}, "ground_state": {"method": "r²SCAN+rVV10", "program": "dft", "energy_above_hull_meV_per_atom": 274, "magnetic_order": "antiferromagnetic"}, "notes_on_the_results": {"notes": ["Of the 1.43 that the ions add to the mean permittivity, 0.35 comes from the vibration at 188 cm⁻¹ (kinetic energy 37% Cl, 30% Mn and 22% C), 0.12 from that at 158 cm⁻¹ (33% Cl, 30% C, 16% N and 15% Mn) and 0.12 from that at 46 cm⁻¹ (46% C and 45% N). The polar vibrations' mean frequency, weighted by what each adds and taken over inverse squares, is 91 cm⁻¹. That leaves out those under 29 cm⁻¹, which together add only 0.05.", "The lowest optical vibration's kinetic energy is 36% C, 25% Cl, 19% Mn and 17% N, and the highest one's 92% H.", "The lowest vibration at Γ, at 20 cm⁻¹, is too near zero to tell whether the crystal would distort.", "The structure's symmetry forbids piezoelectricity.", "For comparison, the crystal was relaxed again and calculated wholly in PBEsol, with a U of 3.9 eV on Mn, without dispersion forces. Its volume there is 11.4% larger. Its gap on the k-mesh is then 2.24 eV. That gives a mean electronic permittivity of 2.81 and a static one of 4.24, with the lowest vibration at 8 cm⁻¹. That relaxation, and any run in PBEsol with phonons or Berry phases, count in this record's times, but not in its values.", "The remaining notes are on the crystal's structure and ground state.", "Its volume ends 6% smaller than in the measured structure from which it began. The calculation leaves out thermal and zero-point expansion."]}, "run_times": {"this_property": ["r²SCAN+rVV10 finite-difference Γ-point phonons with their ground state (108 atoms, 12 k-points, spin-polarised): 1.8 h on 16 vCPUs (Intel Xeon).", "r²SCAN+rVV10 single point with Berry-phase polarisation, 82 runs (108 atoms, 24 k-points, spin-polarised): 17 s to 6.2 min each on 16 vCPUs, summing to 2.6 h.", "HSE06 single point (108 atoms, 4 k-points, spin-polarised): 2.8 min on 16 vCPUs (Intel Xeon).", "HSE06 DFPT permittivity and Born charges with their ground state (108 atoms, 4 k-points, further k-points of its own for the field's response, spin-polarised): 33 min on 32 vCPUs (Intel Xeon).", "PBEsol+U single point (108 atoms, 8 k-points, spin-polarised): 44 s on 16 vCPUs (Intel Xeon).", "PBEsol+U relaxation, 3 runs (108 atoms, spin-polarised): from 24 s (36 k-points, 2 steps) to 3.1 min (8 k-points, 20 steps) on 16 vCPUs, summing to 4.0 min.", "PBEsol+U single point with band energies, 2 runs (108 atoms, 36 k-points, spin-polarised): 62 s (bands at 5 k-points) and 2.1 min (bands at 36 k-points) on 16 vCPUs (Intel Xeon).", "PBEsol+U DFPT Γ-point phonons, permittivity and Born charges with their ground state (108 atoms, 12 k-points, further k-points of its own for the field's response, spin-polarised): 41 min on 16 vCPUs (Intel Xeon).", "Together these used 102 vCPU-hours."]}}